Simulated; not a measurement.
{"formula": "SnO2", "space_group": "Pbcn", "property": "dielectric response", "method": {"name": "r²SCAN perturbation theory, at 0 K", "program": "dft", "known_error": "In our tests against measurements, in r²SCAN, electronic permittivities of main-group and closed-shell compounds were typically 4% too high (65 crystals), and static ones under 20 were 4% off (85, mostly measured at room temperature)."}, "notes": ["The indices and the reflectance, at normal incidence, hold well below the gap and above the vibrations, and the polarisability is by Clausius and Mossotti's relation. A single permittivity is a mean over directions, and the single index and the reflectance follow from the mean electronic permittivity. The principal indices are listed lowest first, and the birefringence is their spread.", "Tensors have x along a and y in the plane of a and b, and a Born tensor is that of the atom at its site's listed position, with a row for each direction of the field. An element's sites are numbered in the structure's order.", "The listed frequencies are harmonic, at Γ and transverse, with each degenerate set given once. Stability away from Γ wasn't calculated.", "The values leave out spin–orbit coupling.", "The remaining notes are on the crystal's structure and ground state.", "A real form can lie above another if it is made at high pressure or temperature. DFT can also misrank two forms, as r²SCAN puts rutile above anatase, and hcp Co above bcc.", "The gap of an oxide of Zn, Cd, In or tetravalent Sn in r²SCAN is often half the real one."], "structure": {"cell": {"a": 4.721, "b": 5.758, "c": 15.903}, "sites": [["Sn", "4c", 0, 0.0297, 0.25], ["Sn", "8d", 0.0028, 0.3476, 0.084], ["O", "8d", 0.2082, 0.3745, 0.5294], ["O", "8d", 0.2128, 0.0719, 0.3622], ["O", "8d", 0.2271, 0.3035, 0.1949]], "relaxed_in": "r²SCAN", "starting_structure": "a calculated one from the Materials Project"}, "values": {"static_permittivity": 11.3, "electronic_permittivity": 4.15, "ionic_permittivity": 7.13, "refractive_index": 2.04, "principal_refractive_indices": [2.009, 2.037, 2.069], "birefringence": 0.059, "reflectance_below_the_gap": 0.117, "electronic_polarisability_Å3_per_formula_unit": 4.41, "static_permittivity_tensor": [[11.7, 0, 0], [0, 11.3, 0], [0, 0, 10.8]], "electronic_permittivity_tensor": [[4.04, 0, 0], [0, 4.15, 0], [0, 0, 4.28]], "born_charges_e": [{"site": "Sn1", "mean": 4.25, "tensor": [[4.06, 0, -0.32], [0, 4.3, 0], [-0.16, 0, 4.41]]}, {"site": "Sn2", "mean": 4.29, "tensor": [[4.15, -0.48, -0.24], [-0.21, 4.29, 0.06], [-0.13, -0.17, 4.44]]}, {"site": "O1", "mean": -2.13, "tensor": [[-2.03, 0.56, -0.38], [0.62, -2.14, 0.01], [-0.41, -0.08, -2.22]]}, {"site": "O2", "mean": -2.15, "tensor": [[-2.08, 0.61, -0.39], [0.63, -2.17, -0.05], [-0.4, -0.08, -2.2]]}, {"site": "O3", "mean": -2.14, "tensor": [[-2.06, -0.54, -0.44], [-0.64, -2.14, -0.07], [-0.39, 0.1, -2.21]]}], "infrared_active_frequencies_cm-1": [71, 114, 139, 157, 161, 174, 182, 202, 229, 233, 238, 239, 258, 264, 278, 284, 286, 299, 300, 328, 437, 469, 481, 488, 497, 516, 517, 544, 560, 568, 601, 625, 640, 648, 669, 677, 695, 725], "permittivity_that_each_adds": [0.0, 0.0, 0.0, 0.0, 0.0, 0.13, 0.14, 0.01, 0.21, 0.22, 0.73, 0.3, 1.16, 0.04, 0.03, 0.05, 0.67, 0.4, 0.13, 0.02, 0.97, 0.08, 0.07, 0.14, 0.0, 0.1, 0.0, 0.7, 0.0, 0.25, 0.53, 0.0, 0.01, 0.0, 0.01, 0.0, 0.01, 0.0], "other_optical_frequencies_cm-1": [74, 80, 84, 114, 129, 133, 140, 143, 156, 156, 157, 163, 166, 176, 193, 194, 202, 243, 243, 250, 255, 255, 259, 260, 272, 274, 287, 288, 292, 301, 307, 317, 332, 339, 364, 384, 392, 457, 467, 478, 479, 491, 493, 511, 517, 521, 538, 539, 544, 544, 561, 562, 600, 609, 626, 629, 634, 643, 666, 688, 693, 696, 704, 721, 743, 752, 757], "highest_polar_longitudinal_frequency_cm-1": 745}, "measured": ["Measured on SnO2 (P42/mnm): electronic permittivity 4.1 (approximate value).", "Measured on SnO2 (rutile, P42/mnm): electronic permittivity 4 (directional average).", "Measured on SnO2 (P42/mnm): electronic permittivity 4.05 (average over crystal directions).", "Measured on SnO2 (rutile, P42/mnm): highest zone-centre phonon 782 cm⁻¹ (single crystal, B2g).", "Measured on SnO2 (rutile, P42/mnm): highest zone-centre phonon 777 cm⁻¹ (single crystal, B2g mode).", "Measured on SnO2 (rutile, P42/mnm): highest zone-centre phonon 776 cm⁻¹ (B2g Raman).", "Measured on SnO2 (P42/mnm): refractive index 1.997 (at 589 nm).", "Measured on SnO2 (rutile, P42/mnm): refractive index 2.006.", "Measured on SnO2 (P42/mnm): refractive index 2 (mean index).", "Measured on SnO2 (cassiterite, P42/mnm): size of the birefringence 0.1 (single crystal, at 589 nm).", "Measured on SnO2 (cassiterite (rutile), P42/mnm): size of the birefringence 0.097 (at 589 nm).", "Measured on SnO2 (cassiterite, P42/mnm): size of the birefringence 0.098 (at 589 nm).", "Measured on SnO2 (P42/mnm): static permittivity 13 (298 K).", "Measured on SnO2 (cassiterite, P42/mnm): static permittivity 14 (natural mineral grains)."], "ground_state": {"method": "r²SCAN", "program": "dft", "energy_above_hull_meV_per_atom": 11, "magnetic_order": "none"}, "notes_on_the_results": {"notes": ["Of the 7.13 that the ions add to the mean permittivity, 1.16 comes from the vibration at 258 cm⁻¹ (kinetic energy 90% O and 10% Sn), 0.97 from that at 437 cm⁻¹ (86% O and 14% Sn) and 0.73 from that at 238 cm⁻¹ (90% O). The lowest vibration that adds 0.1 or more is at 174 cm⁻¹ (60% O and 40% Sn), and adds 0.13. The polar vibrations' mean frequency, weighted by what each adds and taken over inverse squares, is 298 cm⁻¹.", "The lowest optical vibration's kinetic energy is 83% Sn and 17% O, and the highest one's 100% O.", "The structure's symmetry forbids piezoelectricity.", "The remaining notes are on the crystal's structure and ground state.", "The crystal lies 11 meV per atom above another structure of this formula, one from the Materials Project in space group P4_2/mnm."]}, "run_times": {"this_property": ["r²SCAN DFPT Γ-point phonons, permittivity and Born charges with their ground state (36 atoms, 40 k-points, further k-points of its own for the field's response): 5.1 min on 16 vCPUs (AMD EPYC)."]}}